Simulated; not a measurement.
{"formula": "Ag2Cr2RhS6", "space_group": "C2/m", "property": "electric field gradients and quadrupole couplings", "method": {"name": "r²SCAN", "program": "dft", "known_error": "In our tests on 74 crystals, none a known magnet or with a U, 83 quadrupole couplings lay typically 10% from the measured ones, but small ones can be far off, and in four salts with nearly degenerate d orbitals Fe's Mössbauer splittings were mostly 1.6 to 3 times too large."}, "notes": ["The gradients are for atoms at rest. Vzz is the tensor's principal value of largest size. A coupling is the size of eQVzz/h, for the isotope's tabulated quadrupole moment Q (Stone, IAEA, INDC(NDS)-0833, 2021). A site's number counts its element's sites in the structure's order.", "The gradients are those of the magnetic state, whose order, uneven filling of the orbitals or slight distortion can give a site a gradient or an asymmetry that the structure's symmetry forbids. Where it makes a site's atoms differ, the largest is given. An NQR line leaves out the hyperfine field of that order, which would split it.", "The remaining notes are on the crystal's structure and ground state.", "r²SCAN can give a metal moments that are too large, or that the real one lacks, and can choose the wrong order."], "caution": "Some of these results are doubtful; see the notes after them.", "values": {"sites": {"Ag": {"Vzz_1e21_V_per_m2": -20.8, "asymmetry": 0.01}, "Cr": {"Vzz_1e21_V_per_m2": -1.78, "asymmetry": 0.66, "isotope": "53Cr", "quadrupole_coupling_size_MHz": 6.44, "highest_NQR_line_MHz": 3.45}, "Rh": {"Vzz_1e21_V_per_m2": -0.94, "asymmetry": 0.19}, "S1": {"Vzz_1e21_V_per_m2": -5.23, "asymmetry": 0.13, "Vzz_axis": "at 45° to its shortest bond (to Cr)", "isotope": "33S", "quadrupole_coupling_size_MHz": 8.78, "highest_NQR_line_MHz": 4.4}, "S2": {"Vzz_1e21_V_per_m2": -3.5, "asymmetry": 0.86, "Vzz_axis": "at 82° to its shortest bond (to Rh)", "isotope": "33S", "quadrupole_coupling_size_MHz": 5.88, "highest_NQR_line_MHz": 3.28}}}, "structure": {"cell": {"a": 6.046, "b": 10.164, "c": 7.361, "beta": 101.45}, "sites": [["Ag", "4g", 0, 0.1587, 0], ["Cr", "4h", 0, 0.3487, 0.5], ["Rh", "2c", 0, 0, 0.5], ["S", "4i", 0.368, 0, 0.6929], ["S", "8j", 0.1239, 0.1685, 0.3249]], "relaxed_in": "r²SCAN", "starting_structure": "a calculated one from the Alexandria database"}, "ground_state": {"method": "r²SCAN", "program": "dft", "energy_above_hull_meV_per_atom": 68, "magnetic_order": "ferromagnetic", "kind_of_order_is_decided_in_this_method": false}, "notes_on_the_results": {"notes": ["By Löwdin's projections, S1's p orbital along the axis of Vzz holds 1.62 electrons, and the two across it 1.46 each on average; S2's p orbital along the axis of Vzz holds 1.60 electrons, and the two across it 1.53 each on average. These counts move charge from anions to cations, so they compare only between sites with like neighbours, and to about 0.03 electron. In our tests an imbalance of under 0.2 electron followed the gradient poorly.", "At Ag, Cr and Rh, a coarser mesh of k-points may change the gradient by up to a quarter, or by 0.04 × 10²¹ V/m² where it is small.", "Where the asymmetry is near 1, Vzz's sign and axis say little.", "The remaining notes are on the crystal's structure and ground state.", "The magnetic order is undecided, since the lowest states are too close to rank with confidence.", "The ground state's bands, in r²SCAN, touch or overlap only slightly, and that functional can close a real gap."]}, "run_times": {"this_property": ["r²SCAN single point with electric field gradients, 2 runs (11 atoms, spin-polarised): 56 s (384 k-points) and 75 s (810 k-points) on 16 vCPUs (AMD EPYC).", "r²SCAN single point (11 atoms, 432 k-points, spin-polarised): 49 s on 16 vCPUs (AMD EPYC).", "Together these used 48 vCPU-minutes."]}}